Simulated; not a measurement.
{"formula": "RhF4", "space_group": "Fdd2", "property": "Bader charges", "method": {"name": "r²SCAN, with Bader's analysis of the density", "program": "our DFT code", "known_error": "In our tests on over 100 crystals, our DFT code's and VASP's mean charges of an element differed by 0.01 e in the median, and by about 0.3 e at most, in perchlorates, where our DFT code's match a calculation with all the electrons."}, "notes": ["Sites are numbered by element in the order of the structure's list, and are given only where an element's atoms differ by 0.05 e or more.", "A Bader charge is not an oxidation state: in a salt it's usually smaller, and in an alloy it also counts how the atoms share the space.", "Our own script averages the atoms' charges, and gives any maximum of the density on a bond between two like atoms of a non-metal or metalloid to those atoms.", "The remaining notes are on the crystal's structure and ground state.", "r²SCAN can choose the wrong magnetic order, or give one to a crystal that really has none."], "caution": "The crystal's structure or ground state is in some doubt; see the notes after the results.", "values": {"mean_charges_e": {"Rh": 2.02, "F": -0.5}, "charges_of_unlike_sites_e": {"F1": -0.55, "F2": -0.46}, "mean_basin_volumes_Å3": {"Rh": 10.6, "F": 13.0}}, "structure": {"cell": {"a": 9.084, "b": 9.532, "c": 5.805}, "sites": [["Rh", "8a", 0, 0, 0], ["F", "16b", 0.1205, 0.0836, 0.2537], ["F", "16b", 0.1204, 0.0841, 0.789]], "relaxed_in": "r²SCAN", "starting_structure": "a calculated one from the Open Quantum Materials Database"}, "ground_state": {"method": "r²SCAN", "program": "our DFT code", "energy_above_hull_meV_per_atom": 0, "magnetic_order": "ferromagnetic"}, "notes_on_the_results": {"notes": ["The remaining notes are on the crystal's structure and ground state.", "Without a U, the gap in r²SCAN of a compound with moments on an open d shell can be several times too narrow.", "The ground state leaves out spin–orbit coupling, which is strong on Rh, and can change or remove the moments, and with them the order and any gap."]}, "run_times": {"this_property": ["Our DFT code, r²SCAN single point with Bader charges (10 atoms, 384 k-points, spin-polarised): 63 s on 4 vCPUs (AMD EPYC)."]}}